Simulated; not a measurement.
{"step": "Ir(C2H4)2(acac)* → Ir(CH3C(O)CC(CH3)O)(C2H4)2* + H*", "covered_by": "NH*, 9 in the cell, or 5.6 a nm²", "abbreviations": {"acac": "acetylacetonate, C5H7O2"}, "face": "Ir(111)", "about": "Part of a network of reactions for the thermal atomic layer deposition of Ir on itself. The slab was cut from the crystal at rev-vdW-DF2's lattice (a = 3.859 Å), and is 11.1 Å thick, with its lowest 67% of atoms held. In rev-vdW-DF2's tests of this slab with Cl, CO and an adatom, a finer k-mesh than the energies' moved an energy of adsorption by up to 0.02 eV (1.0%), a wider cell (where the site was the same) by 0.05 eV (2.3%), and more held layers by 0.06 eV (2.9%), where the percentages are of those energies' mean size.", "method": "Plane-wave PAW DFT in our DFT code. rev-vdW-DF2 made the structures and vibrations, from starts that learned potentials proposed, and r²SCAN+rVV10, optB88-vdW and RPBE are single points on those structures. optB88-vdW is close kin to rev-vdW-DF2, so their agreement shows little. RPBE has no dispersion, so it binds large fragments too weakly, to the slab and to each other. A star marks what is adsorbed. Energies are electronic, with no zero-point energy unless they say so. PET-MAD ran with D3 dispersion. The slab is Ir150, with its lowest 100 atoms held, in a cell of 1.61 nm² by 30 Å, with a dipole correction. Its k-mesh is 2×2 shifted for structures and 3×3 shifted for energies, which are extrapolated from a Gaussian smearing of 0.2 eV. Each energy had a search for lower electronic states. rev-vdW-DF2's also tested for a magnet, and the other methods have spin only where it found one. In a bond or a structure the slab's atoms are marked (s) and the layer's (l), and z is from the slab's highest atom under the layer alone. Atoms count as bonded within 1.22 times the sum of their covalent radii plus 0.1 Å, and hollows of different stacking aren't told apart. Wavenumbers are with the slab held still, so by the reduced mass the stretch of a bond to one of its atoms is too low, by up to about half where that atom is much the lighter. The layer is held still too, so the stretch of a heavy atom's bond to one of its light atoms can be several times too low. The layer's copies are spectators, and whatever the equation names is added to them. Every structure has that same count, which stay whole on the slab but are arranged anew, and its energy is taken against the layer alone, as its own search arranged it, which needn't be the lowest way. What is added can squeeze the spectators into the rest of a small cell, which can cost more than on a wide face at this coverage. Only a metal atom that is added, bare or in a complex, may bond to spectators, and not if one of its ligands is their like. Any other bond to one counts as another species, and so as another step. Whether such a layer would form, or last at a process's temperature, isn't tested here. Each reactant and product is at its lowest found, in a cell of its own with the whole layer. But Ir(C2H4)2(acac)* was sought by landing the free molecule, so a lower form may lie behind a barrier. A path may pass through such a form, and the values still count from the given one.", "the_layer_alone_in_rev-vdW-DF2": {"copies_by_their_bonds": {"N to 3 Ir": 9}}, "search": "The learned potential PET-MAD began 18 scans and 40 guesses with the bonds half made, tried tops in 64 further arrangements of the spectators, and refined the lowest. DFT tried 3 of its lowest paths, and a lower one may exist. Moves between sites, of the spectators too, are taken to be faster than the step.", "known_errors": ["Against 15 barriers of small molecules on Ru, Rh, Ir and NiAl, derived from measurements (three are those of functionals that match molecular beams, one of them RPBE), the mean absolute error was 0.41 eV (46% of the mean size) in rev-vdW-DF2, 0.50 (55%) in r²SCAN+rVV10, 0.35 (39%) in optB88-vdW and 0.16 (18%) in RPBE. On average rev-vdW-DF2 put the 7 from the gas 0.56 eV (77%) too low, the 5 splittings on the surface 0.29 eV (31%) too low and the 3 recombinations 0.28 eV (22%) too high. In rev-vdW-DF2, 29 differences between them of over 0.2 eV (0.87 on average) were 58% off, and 86% had the right sign. So rev-vdW-DF2 missed our pass mark (0.2 eV and 25%, with differences under 50% off and 85% right in sign). RPBE met it. Trends between faces are barely tested. No measured case had a halogen, a precursor or a large ligand, or was on Mo or a silicide.", "In all 26 whole reactions that were checked against tabulated enthalpies (of metal halides, carbonyls and RuO₄), all four methods put the way from the gaseous precursor to the film too far uphill, by a mean 1.6 to 1.9 eV a molecule (47% to 57% of the mean size). Their spread doesn't show this error, and how it's shared among the steps is unknown.", "That check is of clean faces. Among spectators only two values were checked, water's binding among O on Ru and CO's barrier to burning among O on Rh (with 0.44 of a layer, against the measured 0.5), and the mean absolute error was 0.18 eV (20% of the mean size) in rev-vdW-DF2, 0.33 (37%) in r²SCAN+rVV10, 0.18 (21%) in optB88-vdW and 0.27 (30%) in RPBE. These are too few for a pass.", "A lower arrangement may exist. A fragment that is no step's reactant has seldom had such a start.", "Of 161 random states and tops on covered faces, a search twice as long from another seed found one lower by over 0.1 eV for 29 (18%), by 1.12 eV at most, and only a higher one for 25. It found one for 1 of the 2 that had none.", "In 14 random cases with no spin in the narrower cells, VASP's r²SCAN+rVV10 gave the saddles' heights over their two ends within 0.008 eV of this program's on average (1.0% of their mean size), and 0.04 eV at worst."], "outcome": "The top is a saddle that was converged on DFT's forces, with a negative curvature along its mode. DFT relaxations from its two sides gave the structures before and after it. Those could stop at 0.05 eV/Å, so either may be a shelf and no true minimum.", "top_above_the_reactants_eV": {"covered": {"rev-vdW-DF2": 1.23, "r²SCAN+rVV10": 1.26, "optB88-vdW": 1.36, "RPBE": 1.14, "range": "0.22 eV, 18% of their mean size (0.13 eV without RPBE)"}, "clean": {"rev-vdW-DF2": 0.67, "r²SCAN+rVV10": 0.67, "optB88-vdW": 0.78, "RPBE": 0.61}}, "top_above_the_free_molecule_eV": {"covered": {"rev-vdW-DF2": -0.12, "r²SCAN+rVV10": -0.78, "optB88-vdW": -0.05, "RPBE": 3.0, "range": "3.78 eV, 383% of their mean size (0.73 eV without RPBE)", "signs": "differ, but only by RPBE's"}, "clean": {"rev-vdW-DF2": -1.81, "r²SCAN+rVV10": -2.38, "optB88-vdW": -1.7, "RPBE": 0.94}}, "rise_of_the_top_from_the_clean_face_eV": {"rev-vdW-DF2": 1.69, "r²SCAN+rVV10": 1.61, "optB88-vdW": 1.65, "RPBE": 2.06, "range": "0.45 eV, 26% of their mean size (0.08 eV without RPBE)", "signs": "agree"}, "entrance": "PET-MAD pressed the molecule through the layer onto the slab and lifted it off in several ways, and DFT relaxed only the highest point of the lowest one or two, with the height of its centre held and springs that keep its bonds from stretching far, which can raise it. A point whose layer then moved by over 0.8 Å is passed over, so the easiest way in may be lower. It lay 3.1 Å from the slab, and at -0.63 eV against the free molecule in rev-vdW-DF2. So no clear barrier over the gas was seen, but the potential may hide one further in.", "rates": {"about": "By transition-state theory, at kT/h over the highest in free energy of the top and the two sides, with no tunnelling, diffusion or count of equivalent paths. Where two fragments meet, a constant is per site, and is to be multiplied by both coverages. The adsorbate's atoms vibrate harmonically on a rigid slab, with imaginary modes and those under 50 cm⁻¹ raised to that, which understates the entropy of what is loosely bound. They leave out the layer's own vibrations and the entropy of its arrangements. The products apart have no energy here, so no rise to them is counted.", "°C": [200, 300, 400], "forward": {"rev-vdW-DF2_zero_point_change_to_the_top_eV": -0.23, "rev-vdW-DF2_prefactor_over_the_top_at_300_°C_per_s": "3.2e+13", "log10_rate_constant_per_s": {"rev-vdW-DF2": [2.7, 4.7, 6.1], "r²SCAN+rVV10": [2.4, 4.5, 5.9], "optB88-vdW": [1.4, 3.6, 5.1], "RPBE": [3.7, 5.5, 6.8], "range": [2.3, 1.9, 1.7], "range_without_RPBE": [1.3, 1.1, 1.0]}}, "from_the_gas": {"about": "Of an ideal gas that is trapped at every collision, and then either leaves or takes this step, on 15 sites a nm². It assumes a free way to where the path begins, which may be a ready hole in the layer, so the real chance may be orders of magnitude lower.", "collisions_per_site_and_s_at_10_Pa": [4300.0, 3900.0, 3600.0], "log10_chance_per_collision_if_the_way_in_is_free": {"rev-vdW-DF2": [-4.0, -4.4, -4.7], "r²SCAN+rVV10": [0.0, 0.0, -0.2], "optB88-vdW": [-4.8, -5.1, -5.3], "RPBE": [-37.3, -31.9, -28.1], "range": [37.3, 31.9, 27.9], "range_without_RPBE": [4.8, 5.1, 5.1]}}}, "in_rev-vdW-DF2": {"apart": {"Ir(C2H4)2(acac)*": "Ir to 2 Ir; C to 1 Ir (×2); O to 1 Ir"}, "along_the_path": {"before": {"eV_against_the_top_on_the_structures_mesh": -0.26, "parting_C20–H21_Å": 1.14, "bonded": "Ir to 3 Ir; C to 1 Ir (×2); O to 1 Ir"}, "top": {"eV_against_the_top_on_the_structures_mesh": 0.0, "parting_C20–H21_Å": 1.51, "bonded": "Ir to 3 Ir; C to 1 Ir; O to 1 Ir; C to 2 Ir; H to 1 Ir"}, "after": {"eV_against_the_top_on_the_structures_mesh": -0.38, "parting_C20–H21_Å": 2.3, "bonded": "Ir to 3 Ir; C to 1 Ir; O to 1 Ir; C to 2 Ir; H to 1 Ir"}}, "at_the_top": {"bonds_to_the_slab_Å": {"Ir1–Ir(s)": [2.68, 2.71, 2.75], "C18–Ir(s)": [2.12], "O19–Ir(s)": [2.1], "C20–Ir(s)": [2.11, 2.27], "H21–Ir(s)": [1.66]}, "own_bonds_Å": {"Ir1–C2": 2.16, "Ir1–C5": 2.16, "C2–C5": 1.41, "Ir1–C8": 2.09, "Ir1–C11": 2.13, "C8–C11": 1.44, "C14–C18": 1.52, "Ir1–O19": 2.24, "C18–O19": 1.42, "C18–C20": 1.52, "C20–C22": 1.51, "C22–C23": 1.51, "C22–O27": 1.23}, "bader_charge_e": -0.56, "bader_charges_e": {"Ir1": 0.54, "C2": -0.09, "C5": -0.1, "C8": -0.12, "C11": -0.1, "C14": 0.03, "C18": 0.39, "O19": -0.93, "C20": -0.22, "C22": 0.95, "C23": -0.03, "O27": -1.11}, "work_function_eV": {"the_layer_alone": 3.59, "with_it": 3.76}, "wavenumbers_cm-1": "751i 62 68 87 101 108 115 127 136 153 168 172 182 197 231 244 249 257 265 312 362 382 403 446 468 483 509 521 548 618 641 662 722 752 776 793 800 813 864 883 890 921 936 956 964 973 979 1014 1061 1130 1145 1159 1176 1180 1202 1308 1323 1369 1391 1397 1407 1414 1422 1444 1472 1615 1903 2804 2811 2922 2964 2975 2982 2992 3003 3008 3028 3029 3065 3090 3126", "to_the_nearest_spectators_Å": ["H7–H(l) 2.46", "H24–H(l) 2.96", "H25–N(l) 3.00"], "structure_Å": "Ir1 0.00 0.00 2.08; C2 -0.29 -0.82 4.06; H3 0.34 -0.33 4.81; H4 -1.36 -0.79 4.27; C5 0.26 -1.81 3.22; H6 -0.38 -2.57 2.77; H7 1.31 -2.10 3.35; C8 1.70 0.92 2.87; H9 2.19 0.34 3.67; H10 2.42 1.29 2.11; C11 0.56 1.73 3.18; H12 0.37 2.62 2.58; H13 0.14 1.76 4.19; C14 -4.18 -1.19 2.87; H15 -5.26 -0.99 2.76; H16 -4.02 -2.28 2.82; H17 -3.83 -0.81 3.84; C18 -3.41 -0.50 1.75; O19 -2.04 -0.89 1.83; C20 -3.63 0.99 1.57; H21 -5.12 1.18 1.62; C22 -3.33 1.85 2.77; C23 -3.98 3.21 2.93; H24 -5.08 3.13 2.94; H25 -3.74 3.88 2.08; H26 -3.62 3.66 3.87; O27 -2.58 1.42 3.64; Ir(s) -1.23 -1.02 -0.10; Ir(s) 1.44 -0.91 -0.08; Ir(s) 0.13 1.39 -0.20; Ir(s) -3.94 -1.04 -0.23; Ir(s) -5.19 1.35 -0.03; Ir(s) -2.57 1.45 -0.20; H(l) 1.35 -4.25 2.15; H(l) -7.93 2.97 2.18; N(l) -1.19 5.15 1.14"}}, "notes": ["In RPBE the reactant lies above the free molecule at this structure, so barriers and rates from that state mean little there."], "doubts": ["Some of these results are doubtful; see the notes after them."], "notes_on_the_results": {"doubts": ["On PET-MAD 23 of 112 starts of Ir(C2H4)2(acac)* on the clean face broke up, so it may split as it lands. Its state is only the lowest that stayed whole."]}, "run_times": ["a search for a fragment's layers with the learned potential PET-MAD (200 atoms): 5,851 s on 16 vCPUs (AMD EPYC).", "anneals by molecular dynamics, and relaxations with a learned potential, and not DFT (168 atoms): 184 s on one shared H100.", "relaxations with a learned potential, and not DFT (168 atoms): 2 s on one shared H100.", "rev-vdW-DF2 relaxation of a slab in our DFT code, 5 runs (168 atoms): 175 to 295 s each on 16 vCPUs (AMD EPYC, Intel Xeon).", "a run of our DFT code that needed more memory, 3 runs (168 to 195 atoms): 270 to 412 s each on 16 vCPUs (AMD EPYC).", "rev-vdW-DF2 single point on a slab in our DFT code, with a search for lower electronic states, 3 runs (168 to 195 atoms): 827 to 1,170 s each on 32 vCPUs (AMD EPYC).", "a search for a fragment's poses with the learned potential PET-MAD (177 atoms): 3,212 s on 16 vCPUs (AMD EPYC).", "a search for a step's saddles with the learned potential PET-MAD, 2 runs (177 to 195 atoms): 1,597 to 1,770 s each on 16 vCPUs (AMD EPYC).", "a search for a fragment's poses among spectators with the learned potential PET-MAD (195 atoms): 2,622 s on 16 vCPUs (Intel Xeon).", "rev-vdW-DF2 search for a saddle and its ends in our DFT code, with the learned potential PET-MAD choosing the steps (195 atoms): 2,864 s on 16 vCPUs (AMD EPYC).", "r²SCAN+rVV10 single point on a slab in our DFT code, with a search for lower electronic states, 2 runs (168 to 195 atoms): 834 to 930 s each on 16 vCPUs (AMD EPYC).", "optB88-vdW single point on a slab in our DFT code, with a search for lower electronic states, 2 runs (168 to 195 atoms): 304 to 368 s each on 16 vCPUs (AMD EPYC, Intel Xeon).", "RPBE single point on a slab in our DFT code, with a search for lower electronic states, 2 runs (168 to 195 atoms): 168 to 273 s each on 16 vCPUs (AMD EPYC, Intel Xeon).", "rev-vdW-DF2 single point on a slab in our DFT code, with a search for lower electronic states (168 atoms): 190 s on 16 vCPUs (Intel Xeon).", "rev-vdW-DF2 force constants of an adsorbate by finite differences in our DFT code, 5 runs (195 atoms): 1,716 to 4,604 s each on 16 vCPUs (AMD EPYC, Intel Xeon)."]}